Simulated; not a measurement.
{"subject": "Diffusion of one Co adatom on Mo(110) with Co in a quarter of its top layer", "series": ["Adatoms on Mo(110) with Co in a quarter of its top layer, in which the adatom changes", "Co adatoms on Mo(110), with a solute in a quarter of its top layer, in which the solute changes"], "substrate": "The cell has Co₄Mo₆₀ and one adatom, in 10.84 × 10.84 Å at 109°, and is 22.1 Å high. It was cut from the bcc crystal (a = 3.130 Å in PBEsol), with close-packed rows along x, and its lowest 32 atoms are held. The added element's arrangement is a chosen model, p(2×2), and wasn't compared with others, such as mixed, clustered or misfitted ones. In PBEsol the slab's moments of over 0.3 μB are all parallel. The clean slab was relaxed in each semilocal method, also from one random shake, which found nothing lower by over 0.02 eV. No other reconstruction was tried, whatever the real face does.", "method": {"PBEsol": "Plane-wave PAW in the DFT code, with a cutoff of 420 eV (the middle of a smooth one), 3 × 3 k-points centred on Γ, Gaussian smearing of 0.15 eV extrapolated to zero, and a dipole correction. Spin is collinear, with a free moment. Each site and saddle is converged to 0.03 eV/Å on DFT's own forces, and each saddle's DFT curvature along its path is negative or nearly zero, unless a doubt says otherwise. Forces had an SCF tolerance of 1e-6 eV an atom, which is looser than the default. Each energy had the default, and the program's search for lower electronic states. In a magnetic slab that search keeps the order of the slab's moments.", "r²SCAN+rVV10": "Converged in the same way at its own lattice constant (+0.4%), with a cutoff of 510 eV. Its points began at PBEsol's, and it had no search of its own for other sites or paths.", "RPBE": "Converged in the same way at its own lattice constant (+1.4%), with a cutoff of 420 eV. Its points began at PBEsol's, and it had no search of its own for other sites or paths.", "search": "The learned potential PET-OMat-S v1.0.0, corrected to this case's 46 PBEsol points, proposed the structures. From 13 unlike places it found 2 sites and traced 5 paths between sites, and 5 exchanges with one surface atom, of which DFT followed the lowest if it came within about 0.6 eV of the hops. Every energy here is DFT's, but which sites a saddle joins, and the stability of each point in other directions, rest on that corrected potential.", "left_out": "The energies have no zero-point or thermal part, and no spin–orbit coupling. The cell is neutral, and the surface has no defects but those named."}, "known_errors": ["No measurement on a strained, capped, alloyed or partly covered metal was compared. Against 87 measured barriers on flat faces, mostly of metals, r²SCAN+rVV10's median error is 26% (0.08 eV), more often too high than too low, which misses our mark of 20%. Between cases that share an adatom or a substrate and differ by over 0.1 eV, it has the right order in 169 of 186 pairs, with a mean error of 47% of the mean difference. The measurements have errors too, and those of different laboratories sometimes differ severalfold. On the 67 that all three have, the median errors are 25% in r²SCAN+rVV10, 26% in PBEsol and 19% in RPBE.", "Against 26 measured adsorption energies of metal atoms, nearly all on metals, r²SCAN+rVV10's median error is 26% (0.53 eV; always guessing the measured median gives 15%), and it binds too strongly in 21. That misses our mark of 10%.", "A harder search from other starts, begun on another potential, was made for 24 random cases of this sort. It changed none of 31 barriers by over 0.03 eV, and 2 more had a value in only one of the searches. Rearranged structures are only met by chance, and it met one over 0.1 eV below the usual search's lowest in 1 of those cases. In one its lowest site was 1.6 eV (20%) higher.", "In 15 random cases on flat metals, two more layers with a finer k-mesh and more vacuum changed barriers by a mean of 0.01 eV (2% of their mean size) and at most 0.03 eV, and adsorption energies by a mean of 0.04 eV (1% or less of their mean size) and at most 0.14 eV. In 1 case the larger cell gave no barrier. In one more the two cells' lowest sites were unlike structures, 2.8 eV apart.", "In 11 random cases on flat metals, a wider cell changed barriers by a mean of 0.01 eV (3% of their mean size) and at most 0.07 eV, and adsorption energies by a mean of 0.04 eV (1% of their mean size) and at most 0.11 eV. In one more the two cells' lowest sites were unlike structures, 1.1 eV apart."], "meanings": "An adsorption energy is from the clean slab and the free atom, and is negative where the atom binds. A barrier for hopping is the highest saddle on the lowest route that was found from the adatom's lowest site to a copy of it, less that site's energy. A structure counts as rearranged, and not as a site, if an atom of the slab has left its place, or if the adatom lies over 2 Å below where it would touch the slab from above (by covalent radii). In an exchange the adatom takes a surface atom's place, and that atom becomes the adatom. Its barrier also counts from the lowest site.", "energies_eV": {"barrier for hopping, in the easiest direction": {"PBEsol": 0.796, "r²SCAN+rVV10": 0.675, "RPBE": 0.629}, "barrier for exchange with a surface atom": {"PBEsol": 0.506, "r²SCAN+rVV10": 1.317, "RPBE": 0.886}, "adsorption energy": {"PBEsol": -5.347, "r²SCAN+rVV10": -4.381, "RPBE": -3.997}}, "agreement_between_methods": ["The barrier for hopping spans 0.167 eV among these 3 methods, or 24% of their mean size.", "The adsorption energy spans 1.350 eV among these 3 methods, or 30% of their mean size.", "Of the easiest hop and exchange, the easiest hop is lower in r²SCAN+rVV10 and RPBE, while exchange is lower in PBEsol.", "They agree on the sign of each energy that more than one of them gives."], "rates_per_second": {"about": "At 25, 100, 250 and 400 °C, for crossing one copy of that saddle from the site that its barrier counts from, by transition-state theory with no tunnelling or recrossing. Every method takes PBEsol's prefactors, which treat the adatom alone, on a held slab, as a quantum harmonic oscillator. The prefactors haven't been checked against measurements, and an error of 0.1 eV in a barrier changes a rate 49-fold at 25 °C and 5.6-fold at 400 °C.", "hopping, in the easiest direction": {"prefactor": "3.4e12, 3.4e12, 3.4e12, 3.4e12 (from vibrations of 3.2, 4.8 and 6.1 THz at the site, and 4.2 and 6.6 THz across the saddle)", "PBEsol": "1.2e-1, 6.0e1, 7.3e4, 3.7e6", "r²SCAN+rVV10": "1.3e1, 2.6e3, 1.1e6, 3.0e7", "RPBE": "8.0e1, 1.1e4, 3.0e6, 6.6e7", "fastest_over_slowest": "6.7e2, 1.8e2, 41, 18"}, "exchange with a surface atom": {"prefactor": "3.4e12, 3.4e12, 3.4e12, 3.4e12 (assumed to be that for hopping in the easiest direction, so these rates may be tenfold off or more)", "PBEsol": "9.6e3, 5.0e5, 4.5e7, 5.5e8", "r²SCAN+rVV10": "1.9e-10, 5.6e-6, 7.0e-1, 4.7e2", "RPBE": "3.6e-3, 3.7e0, 9.9e3, 7.9e5", "fastest_over_slowest": "5.1e13, 9.0e10, 6.5e7, 1.2e6"}}, "routes_in_PBEsol": {"barrier for hopping, in the easiest direction": "Routes of this height span the whole plane. On the corrected potential one of them has 2 moves, of 2.5 and 3.0 Å, and advances by (-1.8, 5.1) Å.", "barrier for exchange with a surface atom": "On the corrected potential the Co atom that is pushed out ends 2.5 Å from where the adatom was."}, "sites_and_saddles_in_PBEsol": {"lowest site": {"place": "0.2 Å from a long bridge (the lattice's own site)", "nearest_neighbours_A": "1 Co at 2.21, 1 Mo at 2.37, 2 Mo at 2.55", "height_over_the_clean_slab's_outermost_atom_A": 1.37, "most_displaced_atom_of_the_slab": "Co, by 0.26 Å", "adatom's_Bader_charge_e": -0.28, "adatom's_Hirshfeld_moment_muB_along_the_top_layer's": -1.42, "change_in_the_work_function_eV": -0.04, "atoms_around_the_adatom_A": "Co 0.00 0.00 0.00; Co 0.92 1.31 -1.52; Mo -1.13 -1.60 -1.34; Mo 1.62 -1.45 -1.34; Mo -1.91 1.05 -1.34; Mo -0.14 -0.20 -3.45; Mo 3.48 1.09 -1.36; Mo -0.13 3.64 -1.36"}, "saddle of the hop": {"energy_over_the_lowest_site_eV": 0.796, "place": "a short bridge", "nearest_neighbours_A": "1 Mo at 2.23, 1 Mo at 2.27", "height_over_the_clean_slab's_outermost_atom_A": 1.72, "most_displaced_atom_of_the_slab": "Mo, by 0.13 Å", "adatom's_Bader_charge_e": -0.29, "adatom's_Hirshfeld_moment_muB_along_the_top_layer's": -0.92, "change_in_the_work_function_eV": -0.11, "adatom's_rough_share_of_the_motion_along_the_path": 0.94, "atoms_around_the_adatom_A": "Co 0.00 0.00 0.00; Mo 0.57 -1.36 -1.68; Mo -0.33 1.41 -1.75; Co -2.10 -1.28 -1.87; Mo 2.36 1.20 -1.66; Mo -3.00 1.24 -1.69; Co 3.30 -1.27 -1.90; Mo -1.20 0.01 -3.84; Mo 1.51 -0.01 -3.79"}, "saddle of the exchange": {"energy_over_the_lowest_site_eV": 0.506, "nearest_neighbours_A": "1 Co at 2.13, 1 Mo at 2.21, 1 Mo at 2.39, 1 Mo at 2.54", "height_over_the_clean_slab's_outermost_atom_A": -0.03, "most_displaced_atom_of_the_slab": "Co, by 1.28 Å, with its neighbours 1 Co at 2.13, 1 Mo at 2.23, 1 Mo at 2.38, 1 Mo at 2.59, 1 Mo at 2.64 Å", "adatom's_Bader_charge_e": -0.51, "adatom's_Hirshfeld_moment_muB_along_the_top_layer's": 0.01, "change_in_the_work_function_eV": 0.13, "adatom's_rough_share_of_the_motion_along_the_path": 0.1, "atoms_around_the_adatom_A": "Co 0.00 0.00 0.00; Co -1.87 -0.90 0.49; Mo 2.17 -0.35 0.24; Mo -0.07 1.05 -2.15; Mo 0.93 2.36 -0.01; Mo 0.83 -1.52 -2.02; Mo -0.07 -2.77 0.04; Mo -1.83 2.10 0.01; Mo -1.87 -1.56 -2.01; Mo 2.68 0.98 -2.04; Mo -2.75 0.97 -2.03; Mo 2.64 -2.89 0.02; Mo -3.97 -0.27 0.11; Mo -2.91 -2.99 0.02"}, "other site 1": {"energy_over_the_lowest_site_eV": 0.235, "place": "a long bridge (the lattice's own site)", "nearest_neighbours_A": "1 Mo at 2.27, 1 Mo at 2.28", "height_over_the_clean_slab's_outermost_atom_A": 1.57, "most_displaced_atom_of_the_slab": "Co, by 0.13 Å", "adatom's_Bader_charge_e": -0.32, "adatom's_Hirshfeld_moment_muB_along_the_top_layer's": 0.95, "change_in_the_work_function_eV": -0.1, "atoms_around_the_adatom_A": "Co 0.00 0.00 0.00; Mo 1.09 1.28 -1.53; Mo -0.84 -1.46 -1.53; Co -1.61 1.14 -1.67; Mo 1.91 -1.35 -1.54; Mo 0.09 -0.07 -3.63; Mo 0.13 3.75 -1.58; Mo -3.50 -1.38 -1.58"}}, "clean_surface": {"work_function_eV": {"PBEsol": 4.54, "r²SCAN+rVV10": 4.56, "RPBE": 4.27}, "top_layer's_d_band_centre_from_the_Fermi_level_eV": {"PBEsol": {"Co": -1.23, "Mo": -0.23}}, "largest_Hirshfeld_moment_of_an_atom_muB": {"PBEsol": 1.07, "r²SCAN+rVV10": 1.86, "RPBE": 1.45}}, "free_atom": {"moment_muB": {"PBEsol": 3.0, "r²SCAN+rVV10": 3.0, "RPBE": 3.0}}, "run_times": ["r²SCAN+rVV10 relaxation of a bulk metal in the DFT code (1 atoms): 9 s on 8 vCPUs (AMD EPYC).", "r²SCAN+rVV10 relaxation of a clean slab (64 atoms): 568 s on 16 vCPUs (AMD EPYC).", "PBEsol relaxation of a bulk metal in the DFT code (1 atoms): 7 s on 8 vCPUs (AMD EPYC).", "PBEsol relaxation of a clean slab, 2 runs (64 atoms): 47 to 520 s each on 16 vCPUs (AMD EPYC).", "search for sites and paths on the learned potential PET-OMat-S v1.0.0 (65 atoms): 314 s on 8 vCPUs (AMD EPYC).", "PBEsol single points that steer the search in the DFT code, 12 runs (65 atoms): 320 to 860 s each on 16 vCPUs (AMD EPYC, AMD EPYC 9755, Intel Xeon, Intel Xeon 6975P-C, Intel Xeon Platinum 8488C).", "search for sites and paths on the learned potential PET-OMat-S v1.0.0, corrected to the DFT points so far, 7 runs (65 atoms): 261 to 474 s each on 8 vCPUs (AMD EPYC, Intel Xeon).", "PBEsol points that settle a minimum, and its search for lower states, in the DFT code, 2 runs (65 atoms): 1,349 to 3,231 s each on 16 vCPUs (AMD EPYC 9755, Intel Xeon 6975P-C).", "PBEsol points that settle a saddle, and its search for lower states, in the DFT code, 4 runs (65 atoms): 530 to 1,580 s each on 16 vCPUs (AMD EPYC, Intel Xeon, Intel Xeon 6975P-C).", "PBEsol single point of a clean slab, with the search for lower states, in the DFT code (64 atoms): 553 s on 16 vCPUs (AMD EPYC).", "PBEsol states of a free atom in the DFT code (1 atoms): 26 s on 8 vCPUs (AMD EPYC).", "PBEsol single points for the adatom's vibrations in the DFT code, 2 runs (65 atoms): 493 to 699 s each on 16 vCPUs (Intel Xeon).", "r²SCAN+rVV10 single point of a clean slab, with the search for lower states, in the DFT code (64 atoms): 442 s on 16 vCPUs (AMD EPYC).", "r²SCAN+rVV10 states of a free atom in the DFT code (1 atoms): 152 s on 8 vCPUs (AMD EPYC).", "r²SCAN+rVV10 points that settle a minimum, and its search for lower states, in the DFT code, 2 runs (65 atoms): 1,883 to 2,719 s each on 16 vCPUs (AMD EPYC).", "r²SCAN+rVV10 points that settle a saddle, and its search for lower states, in the DFT code, 2 runs (65 atoms): 2,156 to 13,371 s each on 16 vCPUs (AMD EPYC, Intel Xeon).", "RPBE relaxation of a bulk metal in the DFT code (1 atoms): 7 s on 8 vCPUs (AMD EPYC).", "RPBE relaxation of a clean slab, 2 runs (64 atoms): 39 to 566 s each on 16 vCPUs (AMD EPYC).", "RPBE single point of a clean slab, with the search for lower states, in the DFT code (64 atoms): 511 s on 16 vCPUs (AMD EPYC).", "RPBE states of a free atom in the DFT code (1 atoms): 30 s on 8 vCPUs (AMD EPYC).", "RPBE points that settle a minimum, and its search for lower states, in the DFT code, 2 runs (65 atoms): 837 to 2,270 s each on 16 vCPUs (AMD EPYC, Intel Xeon).", "RPBE points that settle a saddle, and its search for lower states, in the DFT code, 2 runs (65 atoms): 883 to 1,133 s each on 16 vCPUs (AMD EPYC).", "PBEsol points that settle a saddle, and its search for lower states, in the DFT code (65 atoms): 58 s on one H100.", "r²SCAN+rVV10 points that settle a saddle, and its search for lower states, in the DFT code, 2 runs (65 atoms): 60 to 449 s each on one H100.", "RPBE points that settle a saddle, and its search for lower states, in the DFT code, 2 runs (65 atoms): 45 to 62 s each on one H100."]}